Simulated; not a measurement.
{"formula": "Ni2TeO6", "space_group": "P4_2/mnm", "property": "a calculation that gave no result", "of": {"calculation": "magnetocrystalline anisotropy", "settings": {"functional": "r2SCAN", "self-consistent": false}}, "method": {"name": "magnetocrystalline anisotropy, for the crystal as relaxed in r²SCAN+U (U = 2.4 eV on Ni)", "program": "dft"}, "notes": ["The remaining notes are on the crystal's structure and ground state.", "r²SCAN+U can choose the wrong magnetic order, or give one to a crystal that really has none."], "caution": "The crystal's structure or ground state is in some doubt; see the notes after the results.", "structure": {"cell": {"a": 4.527, "c": 8.891}, "sites": [["Ni", "4e", 0, 0, 0.3334], ["Te", "2a", 0, 0, 0], ["O", "4f", 0.3047, 0.3047, 0], ["O", "8j", 0.3086, 0.3086, 0.3329]], "relaxed_in": "r²SCAN+U (U = 2.4 eV on Ni)", "starting_structure": "a guess, made by putting other elements into another crystal's structure, and relaxing or resizing it with learned potentials"}, "ground_state": {"method": "r²SCAN+U", "program": "dft", "energy_above_hull_meV_per_atom": 69, "magnetic_order": "ferromagnetic", "kind_of_order_is_decided_in_this_method": false}, "notes_on_the_results": {"notes": ["The anisotropy is not settled, since the spins' response to spin–orbit coupling could not be solved.", "The remaining notes are on the crystal's structure and ground state.", "The magnetic order is undecided, since the lowest states are too close to rank with confidence.", "The crystal comes out as a metal with its U, which suits insulators: a U favours moments, and an order of charges or orbitals that would open a gap can be missed."]}, "run_times": {"this_calculation": ["r²SCAN single point with force-theorem magnetic anisotropy, stopped by an error (18 atoms, 216 k-points, spin-polarised): 59 s on 16 vCPUs (Intel Xeon)."]}}